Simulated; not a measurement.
{"formula": "BiCuNpO6", "space_group": "Cc", "property": "orbital make-up of the electronic states", "method": {"name": "r²SCAN+U (U = 3 eV on Cu), with Löwdin's projections of the states", "program": "our DFT code", "known_error": "In our tests on eleven compounds of Cr to Ni, VASP's U, which acts on other orbitals than our DFT code's, gave the d states 1 to 9 points more of the valence edge, in one made the lowest empty state another band's, and moved the d states' centre up by up to 0.4 eV and the anion's p down by up to 0.6 in the five where those were compared, while another choice of orbitals often changes a share by 10 to 60% of itself."}, "notes": ["Our DFT code projects the states on free atoms' orbitals, made orthogonal by Löwdin's method, and our own script averages over energy, so counts and shares are approximate.", "A shell's centre is the mean energy of the middle 80% of its filled states, over all its element's atoms, and its marks are the means around their 10% and 90% points. Its count includes its share of the bonds, so a formally empty shell has one too.", "What a shell has below the lowest energy that is counted, as in the 2s bands of N, O and F, is left out, so its count can be short.", "Energies are from the valence-band top, and states are counted down to −12 eV, or −17 for Bi 6s. A shell may have gaps between its marks, so its centre is a mean and needn't be a level. Weight in a distant band can pull a mark far out, and the centre too.", "The U lowers the filled states of the shell that it acts on and raises the empty ones, so these figures depend on its size.", "In reality the 5f states of Np are much changed by spin–orbit coupling and by correlation, which are left out, so their figures are only a rough guide.", "The shares of the highest filled and the lowest empty state are means over any states that are degenerate with them. Those within 0.3 eV can differ, since a flatter band nearby can outweigh that state.", "The rest of the states lies in shells that aren't named, such as most elements' outer s, or in no orbital, as between the atoms. Most metals' empty p shells aren't projected on, so their neighbours' counts and shares take in part of that weight.", "The d shell of Np is wide enough to take in part of the neighbours' states, so its weight in the filled states can be too high.", "These states are calculated without spin–orbit coupling, which would split Bi 6p.", "The remaining notes are on the crystal's structure and ground state.", "In our tests on ten oxides and oxychlorides of divalent Cu, the gap in r²SCAN with a U missed measured ones by 0.4 eV on average, and was from 1.0 too narrow to 0.4 too wide.", "With spin–orbit coupling a gap in r²SCAN+U is usually too narrow, so it needn't be nearer the real one than the gap without.", "r²SCAN+U can choose the wrong magnetic order, or give one to a crystal that really has none.", "Where Cu is beyond divalent, the gap and the moments can be false: r²SCAN with a U gave both to LaCuO₃, whose films are paramagnetic metals (Wang et al., arXiv:2504.07369, 2025).", "With a U, an order of the d orbitals can distort a crystal far more than it really does."], "caution": "The crystal's structure or ground state is in some doubt; see the notes after the results.", "structure": {"cell": {"a": 5.569, "b": 8.943, "c": 10.051, "beta": 92.5}, "sites": [["Bi", "4a", 0, 0.0019, 0], ["Cu", "4a", 0.0224, 0.3166, 0.7497], ["Np", "4a", 0.0139, 0.3451, 0.2483], ["O", "4a", 0.1541, 0.1964, 0.3642], ["O", "4a", 0.16, 0.4844, 0.8647], ["O", "4a", 0.1959, 0.1625, 0.8507], ["O", "4a", 0.3319, 0.3339, 0.1461], ["O", "4a", 0.3639, 0.3068, 0.6229], ["O", "4a", 0.3851, 0.0129, 0.1413]], "relaxed_in": "r²SCAN+U (U = 3 eV on Cu)", "starting_structure": "a calculated one from the Alexandria database"}, "values": {"filled_shells": {"Bi 6s": {"electrons_per_atom": 1.8, "centre_eV": -8.31, "lower_mark_eV": -10.9, "upper_mark_eV": -1.1}, "Bi 6p": {"electrons_per_atom": 1.1, "centre_eV": -4.2, "lower_mark_eV": -5.6, "upper_mark_eV": -1.6}, "Cu 3d": {"electrons_per_atom": 9.2, "centre_eV": -3.67, "lower_mark_eV": -5.5, "upper_mark_eV": -1.5}, "Np 6d": {"electrons_per_atom": 1.7, "centre_eV": -4.28, "lower_mark_eV": -5.8, "upper_mark_eV": -2.3}, "Np 5f": {"electrons_per_atom": 3.5, "centre_eV": -2.65, "lower_mark_eV": -4.4, "upper_mark_eV": -0.9}, "O 2p": {"electrons_per_atom": 4.7, "centre_eV": -2.99, "lower_mark_eV": -5.2, "upper_mark_eV": -1.0}}, "shares_within_0.3_eV_of_the_valence_band_top_percent": {"O 2p": 65, "Cu 3d": 12, "Bi 6s": 9, "Np 5f": 7, "Bi 6p": 1, "Np 6d": 1, "the rest": 5}, "shares_within_0.3_eV_of_the_conduction_band_bottom_percent": {"Np 5f": 98, "O 2p": 1}, "shares_of_the_highest_filled_state_percent": {"O 2p": 69, "Cu 3d": 12, "Bi 6s": 9, "Np 5f": 3, "Np 6d": 1, "Bi 6p": 1, "the rest": 5}, "shares_of_the_lowest_empty_state_percent": {"Np 5f": 98, "O 2p": 1}}, "ground_state": {"method": "r²SCAN+U", "program": "our DFT code", "energy_above_hull_meV_per_atom": 90, "magnetic_order": "antiferromagnetic"}, "notes_on_the_results": {"notes": ["The remaining notes are on the crystal's structure and ground state.", "The crystal's relaxation began in space group P-31c with 18 atoms in the primitive cell, and didn't keep that symmetry.", "The electrons with a U may settle in several states, and this is the lowest that a search found in this cell.", "The ground state's band edges weren't searched for again with spin–orbit coupling, so its gap with that may be too wide."]}, "run_times": {"this_property": ["Our DFT code, r²SCAN+U single point with density of states (36 atoms, 72 k-points, 420-point k-mesh for the density of states, spin-polarised): 13 min on 16 vCPUs (Intel Xeon)."]}}